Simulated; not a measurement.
{"formula": "ScCo2SiB", "space_group": "I4mm", "property": "optical response and colour of a metal", "method": {"name": "r²SCAN", "program": "dft", "known_error": "In our tests on 21 metals, its reflectance near 633 nm missed the measured one by 4 percentage points in the median, but by 19 to 28 in copper, TiN and AuAl₂, and in an earlier test by 38 in VN."}, "notes": ["The spectrum is that of independent particles, without local fields or spin–orbit coupling. The free electrons' damping isn't calculated, but taken as 0.1 eV. The transitions between bands are smeared by 0.1 eV, and their lifetimes, which would smooth peaks and dips, are left out.", "A reflectance is a flat surface's at normal incidence, and the colour is that of its mirror reflection in daylight. They and ε are means over polarisations. The film is free-standing and has that mean ε, and the sunlight is AM1.5G. The sphere is far smaller than the wavelength, and a value for a range is a mean over photon energy. The dip is the lowest clear local minimum from 390 to 750 nm, and its place is only rough.", "The lowest plasmon is taken as the first energy at which ε₁ rises through zero with an ε₂ under 2, or under 5 if that zero is sharp. The strongest peak of energy loss can lie far higher. Over 8 eV ε₁ often grazes zero, so the plasmon can be many eV wide, and another zero could have counted. Its energy hasn't been tested against measurement.", "The remaining notes are on the crystal's structure and ground state.", "r²SCAN puts the magnetic metals Cr, Fe and Co too low in energy beside many of their compounds, so one that has been made can seem unstable, most of all where that element is among its competing phases."], "values": {"unscreened_plasma_energy_of_free_electrons_eV": 4.98, "least_unscreened_plasma_energy_over_polarisations_eV": 4.28, "polarisation_of_plasmon_and_onset": "along c", "lowest_plasmon_eV": 8.06, "interband_onset_eV": null, "reflectance_percent": {"450 nm": 40, "550 nm": 47, "633 nm": 56, "650 nm": 56}, "permittivity_at_633_nm": {"ε1": -3.3, "ε2": 19}, "dip_in_reflectance": {"wavelength_nm": 450, "reflectance_percent": 40}, "interband_ε2": {"0.5 eV": 32, "0.75 eV": 28, "1 eV": 22, "1.25 eV": 23, "1.5 eV": 22, "2 eV": 18, "3 eV": 12, "5 eV": 7.2}, "plasmonic_quality_−ε1/ε2_at_633_nm": 0.17, "colour_CIELAB": {"L*": 75, "a*": 2, "b*": 8, "C*": 8}, "sunlight_absorbed_by_an_opaque_piece_percent": 43, "daylight_through_a_10_nm_film_percent": 30, "width_of_hyperbolic_range_eV": 0.0, "absorption_of_a_small_sphere_in_water_um2_per_um3": {"400 to 700 nm": 18, "700 to 1350 nm": 5.5}, "mean_interband_ε2_from_800_to_2500_nm": 25}, "structure": {"cell": {"a": 3.616, "c": 8.876}, "sites": [["Sc", "2a", 0, 0, 0], ["Co", "4b", 0, 0.5, 0.2306], ["Si", "2a", 0, 0, 0.3751], ["B", "2a", 0, 0, 0.6207]], "relaxed_in": "r²SCAN", "starting_structure": "a calculated one from the Open Quantum Materials Database"}, "ground_state": {"method": "r²SCAN", "program": "dft", "energy_above_hull_meV_per_atom": 22, "magnetic_order": "none"}, "notes_on_the_results": {"notes": ["The free electrons' plasma energy is 4.98 eV (4.3 across c and 6.1 along c). The plasmon is given for light polarised along c, where the crystal conducts best. That polarisation's ε₁ first rises through zero at 2.13 eV, but with an ε₂ of 6.9 that is too damped to count as a plasmon. The lowest zero that is sharp, or has little loss, is the plasmon at 8.06 eV.", "Up to 8 eV, the mean ε₂ of the transitions between bands has local peaks of 34 at 0.6 eV, 13 at 3.4 eV and 8.6 at 6.1 eV. For light polarised along c, the ε₂ of the transitions between bands is already over 1 at 0.3 eV, the lowest energy that is looked at, so no onset is given. A clear window, in which it stays under 1 just above the plasmon, is looked for only where the plasmon lies under 5 eV.", "At 633 nm, by axis, ε is −3.7 + 25i across c and −2.6 + 8.0i along c. Depending on the polarisation, it reflects 60% across c and 47% along c, a contrast of 13 points.", "The absorption of a small sphere of it in water has no strong, clear peak between 0.5 and 5 eV, but rises to 61 μm² per μm³ by 5 eV. The sphere's plasmon needs ε₁ near −3.5 and a small ε₂.", "From 3.49 eV to 4.54 eV, ε₁ is negative for one polarisation and positive for another, and that is the widest of several such stretches. But to count as hyperbolic it has to be larger in size than ε₂ in both, and no such range is 0.05 eV wide. Within that stretch it comes nearest at 3.91 eV, where ε is 1.4 + 8.3i across c and −1.9 + 12i along c."]}, "run_times": {"this_property": ["r²SCAN single point with independent-particle optics (5 atoms, 972 k-points, 486-point k-mesh for the optics, 62 bands, k·p interpolation between the k-points): 41 s on 4 vCPUs (AMD EPYC)."]}}